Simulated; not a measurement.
{"step": "NH* → H* + N*", "covered_by": "O*, 10 in the cell, or 10.7 a nm²", "face": "NiAl(110)", "about": "Part of a network of reactions for the thermal atomic layer deposition of NiAl on itself. The slab was cut from the crystal at rev-vdW-DF2's lattice (a = 2.881 Å), and is 6.2 Å thick, with its lowest 50% of atoms held and Al and Ni outermost. In rev-vdW-DF2 it had the lowest surface energy of 8 endings of 5 low-index faces that aren't polar, each in its smallest cell, at chemical potentials midway between those of the film's equilibria with its two neighbouring solids. In rev-vdW-DF2's tests of this slab with Cl, CO and an adatom, a finer k-mesh than the energies' moved an energy of adsorption by up to 0.02 eV (1.2%), a wider cell (where the site was the same) by 0.01 eV (1.1%), and more held layers by 0.04 eV (2.9%), where the percentages are of those energies' mean size.", "method": "Plane-wave PAW DFT in our DFT code. rev-vdW-DF2 made the structures and vibrations, from starts that learned potentials proposed, and r²SCAN+rVV10, optB88-vdW and RPBE are single points on those structures. optB88-vdW is close kin to rev-vdW-DF2, so their agreement shows little. RPBE has no dispersion, so it binds large fragments too weakly, to the slab and to each other. A star marks what is adsorbed. Energies are electronic, with no zero-point energy unless they say so. PET-MAD ran with D3 dispersion. The slab is Al32Ni32, with its lowest 32 atoms held, in a cell of 0.94 nm² by 22.5 Å, with a dipole correction. Its k-mesh is 2×2 shifted for structures and 3×3 for energies, which are extrapolated from a Gaussian smearing of 0.2 eV. Each energy had a search for lower electronic states. rev-vdW-DF2's also tested for a magnet, and the other methods have spin only where it found one. In a bond or a structure the slab's atoms are marked (s) and the layer's (l), and z is from the slab's highest atom under the layer alone. Atoms count as bonded within 1.22 times the sum of their covalent radii plus 0.1 Å, and hollows of different stacking aren't told apart. Wavenumbers are with the slab held still, so by the reduced mass the stretch of a bond to one of its atoms is too low, by up to about half where that atom is much the lighter. The layer is held still too, so the stretch of a heavy atom's bond to one of its light atoms can be several times too low. The layer's copies are spectators, and whatever the equation names is added to them. Every structure has that same count, which stay whole on the slab but are arranged anew, and its energy is taken against the layer alone, as its own search arranged it, which needn't be the lowest way. What is added can squeeze the spectators into the rest of a small cell, which can cost more than on a wide face at this coverage. Only a metal atom that is added, bare or in a complex, may bond to spectators, and not if one of its ligands is their like. Any other bond to one counts as another species, and so as another step. Whether such a layer would form, or last at a process's temperature, isn't tested here. Each reactant and product is at its lowest found, in a cell of its own with the whole layer.", "the_layer_alone_in_rev-vdW-DF2": {"copies_by_their_bonds": {"O to 2 Al and 1 Ni": 8, "O to 2 Al": 2}, "it_rebuilds_the_face": "It moves atoms of the slab by up to about 1.0 Å."}, "search": "The learned potential PET-MAD began 18 scans and 40 guesses with the bonds half made, tried tops in 112 further arrangements of the spectators, and refined the lowest. DFT tried 2 of its lowest paths, and a lower one may exist. Moves between sites, of the spectators too, are taken to be faster than the step.", "known_errors": ["Against 15 barriers of small molecules on Ru, Rh, Ir and NiAl, derived from measurements (three are those of functionals that match molecular beams, one of them RPBE), the mean absolute error was 0.41 eV (46% of the mean size) in rev-vdW-DF2, 0.50 (55%) in r²SCAN+rVV10, 0.35 (39%) in optB88-vdW and 0.16 (18%) in RPBE. On average rev-vdW-DF2 put the 7 from the gas 0.56 eV (77%) too low, the 5 splittings on the surface 0.29 eV (31%) too low and the 3 recombinations 0.28 eV (22%) too high. In rev-vdW-DF2, 29 differences between them of over 0.2 eV (0.87 on average) were 58% off, and 86% had the right sign. So rev-vdW-DF2 missed our pass mark (0.2 eV and 25%, with differences under 50% off and 85% right in sign). RPBE met it. Trends between faces are barely tested. No measured case had a halogen, a precursor or a large ligand, or was on Mo or a silicide.", "That check is of clean faces. Among spectators only two values were checked, water's binding among O on Ru and CO's barrier to burning among O on Rh (with 0.44 of a layer, against the measured 0.5), and the mean absolute error was 0.18 eV (20% of the mean size) in rev-vdW-DF2, 0.33 (37%) in r²SCAN+rVV10, 0.18 (21%) in optB88-vdW and 0.27 (30%) in RPBE. These are too few for a pass.", "A lower arrangement may exist. A fragment that is no step's reactant has seldom had such a start.", "Of 161 random states and tops on covered faces, a search twice as long from another seed found one lower by over 0.1 eV for 29 (18%), by 1.12 eV at most, and only a higher one for 25. It found one for 1 of the 2 that had none.", "In 14 random cases with no spin in the narrower cells, VASP's r²SCAN+rVV10 gave the saddles' heights over their two ends within 0.008 eV of this program's on average (1.0% of their mean size), and 0.04 eV at worst."], "outcome": "The top is a saddle that was converged on DFT's forces, with a negative curvature along its mode. DFT relaxations from its two sides gave the structures before and after it. Those could stop at 0.05 eV/Å, so either may be a shelf and no true minimum.", "top_above_the_reactants_eV": {"covered": {"rev-vdW-DF2": 1.23, "r²SCAN+rVV10": 1.22, "optB88-vdW": 1.26, "RPBE": 1.29, "range": "0.07 eV, 6% of their mean size (0.04 eV without RPBE)"}, "clean": {"rev-vdW-DF2": 1.75, "r²SCAN+rVV10": 1.78, "optB88-vdW": 1.82, "RPBE": 1.83}}, "top_above_the_products_eV": {"covered": {"rev-vdW-DF2": 1.18, "r²SCAN+rVV10": 1.38, "optB88-vdW": 1.11, "RPBE": 1.09, "range": "0.29 eV, 24% of their mean size (0.27 eV without RPBE)"}, "clean": {"rev-vdW-DF2": 1.31, "r²SCAN+rVV10": 1.45, "optB88-vdW": 1.34, "RPBE": 1.26}}, "reaction_energy_eV": {"covered": {"rev-vdW-DF2": 0.05, "r²SCAN+rVV10": -0.16, "optB88-vdW": 0.15, "RPBE": 0.2, "range": "0.36 eV, 257% of their mean size (0.31 eV without RPBE)", "signs": "differ"}, "clean": {"rev-vdW-DF2": 0.43, "r²SCAN+rVV10": 0.34, "optB88-vdW": 0.49, "RPBE": 0.57}}, "rise_of_the_top_from_the_clean_face_eV": {"rev-vdW-DF2": -0.37, "r²SCAN+rVV10": -0.5, "optB88-vdW": -0.47, "RPBE": -0.3, "range": "0.20 eV, 49% of their mean size (0.13 eV without RPBE)", "signs": "agree"}, "rates": {"about": "By transition-state theory, at kT/h over the highest in free energy of the top and the two sides, with no tunnelling, diffusion or count of equivalent paths. Where two fragments meet, a constant is per site, and is to be multiplied by both coverages. The adsorbate's atoms vibrate harmonically on a rigid slab, with imaginary modes and those under 50 cm⁻¹ raised to that, which understates the entropy of what is loosely bound. They leave out the layer's own vibrations and the entropy of its arrangements.", "°C": [200, 300, 400], "forward": {"rev-vdW-DF2_zero_point_change_to_the_top_eV": -0.17, "rev-vdW-DF2_prefactor_over_the_top_at_300_°C_per_s": "1.4e+13", "log10_rate_constant_per_s": {"rev-vdW-DF2": [1.8, 3.8, 5.3], "r²SCAN+rVV10": [1.8, 3.9, 5.3], "optB88-vdW": [1.4, 3.6, 5.0], "RPBE": [1.1, 3.3, 4.8], "range": [0.7, 0.6, 0.5], "range_without_RPBE": [0.4, 0.3, 0.3]}}, "backward": {"rev-vdW-DF2_zero_point_change_to_the_top_eV": -0.04, "rev-vdW-DF2_prefactor_over_the_top_at_300_°C_per_s": "1.2e+13", "log10_rate_constant_per_s": {"rev-vdW-DF2": [0.9, 3.0, 4.6], "r²SCAN+rVV10": [-1.3, 1.2, 3.0], "optB88-vdW": [1.6, 3.7, 5.1], "RPBE": [1.8, 3.9, 5.3], "range": [3.1, 2.7, 2.3], "range_without_RPBE": [2.9, 2.5, 2.1]}}}, "in_rev-vdW-DF2": {"apart": {"NH*": "N to 2 Al and 1 Ni", "H*": "H to 2 Ni", "N*": "N to 3 Al and 2 Ni"}, "along_the_path": {"before": {"eV_against_the_top_on_the_structures_mesh": -1.11, "parting_N1–H2_Å": 1.03, "bonded": "N to 2 Al and 1 Ni"}, "top": {"eV_against_the_top_on_the_structures_mesh": 0.0, "parting_N1–H2_Å": 1.59, "bonded": "N to 2 Al and 2 Ni; H to 1 Ni"}, "after": {"eV_against_the_top_on_the_structures_mesh": -0.82, "parting_N1–H2_Å": 2.72, "bonded": "N to 2 Al and 2 Ni; H to 2 Ni"}}, "at_the_top": {"bonds_to_the_slab_Å": {"N1–Al(s)": [1.84, 1.84], "N1–Ni(s)": [2.02, 2.04], "H2–Ni(s)": [1.51]}, "bader_charge_e": -1.69, "bader_charges_e": {"N1": -1.72, "H2": 0.03}, "work_function_eV": {"the_layer_alone": 5.43, "with_it": 5.04}, "wavenumbers_cm-1": "1006i 348 419 521 781 1791", "to_the_nearest_spectators_Å": ["N1–O(l) 3.01", "N1–O(l) 3.01", "N1–O(l) 3.12"], "structure_Å": "N1 0.00 0.00 0.44; H2 -0.92 -1.30 0.36; Al(s) -1.34 1.23 0.23; Al(s) 1.61 -0.86 0.23; Ni(s) 0.72 1.01 -1.19; Ni(s) -0.74 -1.05 -1.12; O(l) 1.55 -2.57 0.22; O(l) -2.94 0.61 0.22; O(l) -1.06 2.93 0.31"}}, "notes_on_the_results": {"doubts": ["NH*, with the layer, moves an atom of the slab by about 1.14 Å, so it doesn't simply lie on the face as that was cut.", "H*, with the layer, moves an atom of the slab by about 1.2 Å, so it doesn't simply lie on the face as that was cut.", "N*, with the layer, moves an atom of the slab by about 1.44 Å, so it doesn't simply lie on the face as that was cut.", "The top, with the layer, moves an atom of the slab by about 1.24 Å, so it doesn't simply lie on the face as that was cut."]}, "run_times": ["a search for a fragment's layers with the learned potential PET-MAD (80 atoms): 1,300 s on 16 vCPUs (AMD EPYC).", "anneals by molecular dynamics, and relaxations with a learned potential, and not DFT (74 atoms): 142 s on one shared H100.", "relaxations with a learned potential, and not DFT (74 atoms): 2 s on one shared H100.", "rev-vdW-DF2 relaxation of a slab in our DFT code, 5 runs (74 atoms): 39 to 77 s each on 16 vCPUs (AMD EPYC, Intel Xeon).", "rev-vdW-DF2 single point on a slab in our DFT code, with a search for lower electronic states, 3 runs (74 to 76 atoms): 23 to 194 s each on 16 vCPUs (AMD EPYC, Intel Xeon).", "a search for a fragment's poses with the learned potential PET-MAD (66 atoms): 116 s on 16 vCPUs (Intel Xeon).", "a search for a step's saddles with the learned potential PET-MAD, 2 runs (66 to 76 atoms): 328 to 811 s each on 16 vCPUs (AMD EPYC).", "a search for a fragment's poses among spectators with the learned potential PET-MAD (76 atoms): 236 s on 16 vCPUs (Intel Xeon).", "rev-vdW-DF2 search for a saddle and its ends in our DFT code, with the learned potential PET-MAD choosing the steps (76 atoms): 367 s on 16 vCPUs (AMD EPYC).", "r²SCAN+rVV10 single point on a slab in our DFT code, with a search for lower electronic states, 2 runs (74 to 76 atoms): 84 to 91 s each on 16 vCPUs (AMD EPYC).", "optB88-vdW single point on a slab in our DFT code, with a search for lower electronic states, 2 runs (74 to 76 atoms): 22 to 64 s each on 16 vCPUs (AMD EPYC, Intel Xeon).", "RPBE single point on a slab in our DFT code, with a search for lower electronic states, 2 runs (74 to 76 atoms): 21 to 80 s each on 16 vCPUs (AMD EPYC, Intel Xeon).", "rev-vdW-DF2 force constants of an adsorbate by finite differences in our DFT code (76 atoms): 117 s on 16 vCPUs (AMD EPYC)."]}